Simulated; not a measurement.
{"material": "Ti₂Pd on BP(110)", "family": "metallic compounds on III–V and II–VI semiconductors", "design": {"semiconductor": "BP", "face": "(110)", "contact": "Ti2Pd"}, "name": "Ti₂Pd on BP(110)", "semiconductor": "BP", "semiconductor_face": "(110)", "contact": "Ti2Pd", "contact_structure": "relaxed from COD 1522585", "contact_space_group": "I4/mmm", "spin": "none, so any magnetic order is left out", "terminating_element": null, "segregated_element": null, "method": "Periodic cells of alternating semiconductor and contact, each with two interfaces and its own orientation of the contact, which takes the strain. The learned potential PET-MAD chose each cell's endings and arrangement. Our DFT code then relaxed all but the semiconductor's middle in r²SCAN (PAW, 480 eV). A barrier joins r²SCAN's Fermi level to the bulk's HSE06 band edges through the electrostatic potential in that middle, with spin–orbit coupling in the valence edge. It and the interface energy are means of the cell's two interfaces. The interface energy is against the bulk semiconductor and the strained contact, whose strain energy is the learned potential's, at the chemical potentials given, which are in the middle of any range that is left free, and against the pure element for any added atoms. That with no reservoir has each cell at the potentials that favour it least, of those that the two crystals allow. A relaxation has settled once its forces are under 0.12 eV/Å and the next step promises under 0.03 eV, or once they are under 0.35 eV/Å and two steps have gained under 0.03 eV.", "check_against_measurements": {"summary": "This method failed its comparison with measurements on such contacts. Against 47 published barriers of cleanly laid contacts on III–V crystals, nearly all pure metals and two on an antimony-covered face, it was 0.30 eV off (root mean square), and 0.19 eV too low on average. The difference between two contacts on one crystal was 0.22 eV off, which is worse than the 0.17 eV of predicting none, though the difference between two semiconductors under one metal did beat that. These compounds, the ordered alloys and interface energies are unchecked. So these values are this method's, and aren't known to be a real contact's.", "properties": {}}, "notes": ["with one cell, the barrier is that of the arrangement found, and another search could give a different one", "every interface is clean and at 0 K; the search lets the outer 3 to 4 Å of each crystal mix, which for a reactive metal can take up most or all of the contact, as that may be only 11 Å thick", "the search is short and can miss the lowest arrangement, and the barriers have no image lowering or band bending", "the k-mesh is shifted to leave out the zone's centre, so states at a band's very edge aren't sampled; a negative barrier means that the Fermi level lies in the band, and its size is rough", "VASP supplied the band edges' small steps from the k-mesh to the true extrema, and the spin–orbit shift"], "caution": "Some of these results are doubtful; see the notes after them.", "electron_barrier_eV": 1.39, "hole_barrier_eV": 0.56, "hse06_band_gap_eV": 1.95, "interface_energy_J_per_m2": 0.02, "interface_energy_with_no_reservoir_J_per_m2": 0.84, "values_are": "means over the cells", "cells_without_a_result": 0, "barrier_standard_error_eV": 0.14, "barrier_standard_error_is": "from the 0.14 eV by which such a contact's cells usually scatter", "chemical_potentials_against_the_elements_eV": {"B": -0.48, "P": -0.48, "Ti": -0.35, "Pd": -0.7}, "cells": [{"contact_face": "(001)", "contact_strains_percent": [3.3, -2.6], "area_angstrom2": 58.1, "formula": "B54P62Pd18Ti42", "electron_barrier_eV": 1.39, "hole_barrier_eV": 0.56, "interface_energy_J_per_m2": 0.02, "rough_electron_barriers_at_the_semiconductors_upper_and_lower_faces_from_the_field_in_its_middle_eV": [1.49, 1.29], "k_mesh": [4, 4, 1], "largest_force_eV_per_angstrom": 0.038, "relaxation_settled": true, "thickest_mixed_layer_angstrom": 1.3, "contact_atoms": 60, "contact_atoms_over_3.6_angstrom_from_the_semiconductors": 38, "structure_from_the_learned_potential": {"lattice_angstrom": [[6.409, 0.0, 0.0], [0.0, 9.064, 0.0], [1.58, -0.02, 40.238]], "species": ["Ti", "Ti", "Ti", "Ti", "Ti", "Ti", "Ti", "Ti", "Ti", "Ti", "Ti", "Ti", "P", "P", "P", "P", "P", "P", "B", "B", "P", "P", "B", "B", "B", "B", "P", "P", "P", "P", "B", "B", "B", "P", "B", "P", "B", "P", "B", "P", "B", "P", "B", "P", "B", "P", "B", "P", "B", "P", "B", "P", "B", "P", "B", "P", "B", "P", "B", "P", "B", "P", "B", "P", "B", "P", "B", "P", "B", "P", "B", "P", "B", "P", "B", "P", "B", "P", "B", "P", "B", "P", "B", "P", "B", "P", "B", "P", "B", "P", "B", "P", "B", "P", "B", "P", "B", "B", "P", "P", "P", "B", "B", "P", "B", "B", "P", "P", "P", "P", "B", "B", "P", "P", "B", "B", "B", "B", "P", "P", "P", "P", "B", "B", "P", "P", "Ti", "Ti", "Ti", "Ti", "Ti", "Ti", "P", "P", "Pd", "Pd", "Pd", "Pd", "Pd", "Pd", "Ti", "Ti", "Ti", "Ti", "Ti", "Ti", "Ti", "Ti", "Ti", "Ti", "Ti", "Ti", "Pd", "Pd", "Pd", "Pd", "Pd", "Pd", "Ti", "Ti", "Ti", "Ti", "Ti", "Ti", "Ti", "Ti", "Ti", "Ti", "Ti", "Ti", "Pd", "Pd", "Pd", "Pd", "Pd", "Pd"], "cartesian_positions_angstrom": [[4.814, 8.126, -13.217], [1.609, 8.126, -13.217], [4.815, 2.134, -12.999], [1.611, 2.134, -12.999], [4.819, 5.179, -12.974], [1.614, 5.179, -12.974], [3.208, 0.404, -11.428], [6.413, 0.404, -11.428], [0.013, 6.78, -11.272], [3.217, 6.78, -11.272], [6.418, 3.642, -11.172], [3.214, 3.642, -11.172], [4.811, 1.812, -10.458], [1.606, 1.812, -10.458], [4.817, 5.265, -10.374], [1.613, 5.265, -10.374], [6.415, 7.977, -9.024], [3.211, 7.977, -9.024], [1.609, 6.767, -8.932], [4.813, 6.767, -8.932], [3.214, 3.416, -8.659], [0.009, 3.416, -8.658], [4.816, 2.34, -8.587], [1.612, 2.34, -8.588], [6.414, 9.02, -7.258], [3.21, 9.021, -7.258], [1.607, 5.715, -7.234], [4.811, 5.714, -7.234], [4.813, 1.064, -7.191], [1.607, 1.064, -7.192], [3.21, 4.609, -7.17], [6.414, 4.61, -7.169], [4.81, 6.811, -5.614], [3.207, 3.407, -5.608], [4.809, 2.253, -5.609], [3.208, 7.923, -5.622], [1.605, 6.812, -5.613], [0.003, 3.406, -5.608], [1.605, 2.253, -5.609], [0.003, 7.924, -5.622], [0.0, 0.0, -4.006], [4.807, 5.665, -4.006], [0.0, 4.532, -4.006], [4.807, 1.133, -4.006], [3.205, 0.0, -4.006], [1.602, 5.665, -4.006], [3.205, 4.532, -4.006], [1.602, 1.133, -4.006], [1.602, 2.266, -2.403], [0.0, 7.931, -2.403], [1.602, 6.798, -2.403], [0.0, 3.399, -2.403], [4.807, 2.266, -2.403], [3.205, 7.931, -2.403], [4.807, 6.798, -2.403], [3.205, 3.399, -2.403], [3.205, 4.532, -0.801], [1.602, 1.133, -0.801], [3.205, 9.064, -0.801], [1.602, 5.665, -0.801], [6.409, 4.532, -0.801], [4.807, 1.133, -0.801], [6.409, 9.064, -0.801], [4.807, 5.665, -0.801], [4.807, 6.798, 0.801], [3.205, 3.399, 0.801], [4.807, 2.266, 0.801], [3.205, 7.931, 0.801], [1.602, 6.798, 0.801], [0.0, 3.399, 0.801], [1.602, 2.266, 0.801], [0.0, 7.931, 0.801], [0.0, 0.0, 2.403], [4.807, 5.665, 2.403], [0.0, 4.532, 2.403], [4.807, 1.133, 2.403], [3.205, 0.0, 2.403], [1.602, 5.665, 2.403], [3.205, 4.532, 2.403], [1.602, 1.133, 2.403], [1.602, 2.266, 4.006], [0.0, 7.931, 4.006], [1.602, 6.798, 4.006], [0.0, 3.399, 4.006], [4.807, 2.266, 4.006], [3.205, 7.931, 4.006], [4.807, 6.798, 4.006], [3.205, 3.399, 4.006], [3.202, 4.528, 5.61], [1.6, 1.133, 5.614], [3.201, -0.0, 5.616], [1.599, 5.666, 5.611], [-0.003, 4.527, 5.61], [4.804, 1.132, 5.613], [-0.002, 0.0, 5.616], [4.804, 5.666, 5.611], [4.802, 6.81, 7.203], [1.597, 6.811, 7.201], [3.2, 3.385, 7.215], [6.404, 3.385, 7.216], [3.2, 7.939, 7.231], [4.802, 2.246, 7.228], [1.597, 2.246, 7.23], [6.404, 7.939, 7.23], [6.402, 4.56, 8.779], [3.197, 4.56, 8.779], [4.8, 5.682, 8.793], [1.595, 5.683, 8.792], [4.8, 1.105, 8.851], [1.595, 1.105, 8.852], [3.198, 9.038, 8.872], [6.402, 9.038, 8.872], [3.196, 3.42, 10.367], [6.4, 3.42, 10.367], [1.593, 2.31, 10.377], [4.797, 2.309, 10.377], [4.799, 6.776, 10.41], [1.595, 6.776, 10.41], [3.198, 7.914, 10.516], [6.402, 7.913, 10.516], [4.796, 5.541, 11.947], [1.592, 5.541, 11.948], [6.4, 4.39, 12.027], [3.195, 4.39, 12.027], [1.588, 1.622, 12.216], [4.793, 1.622, 12.217], [6.396, 8.95, 12.856], [3.191, 8.95, 12.855], [6.4, 2.707, 13.778], [3.195, 2.707, 13.778], [6.398, 5.735, 13.865], [3.194, 5.735, 13.865], [4.792, 7.744, 14.156], [1.588, 7.744, 14.156], [1.597, 0.85, 15.389], [4.802, 0.85, 15.389], [4.798, 3.754, 15.577], [1.593, 3.754, 15.577], [1.593, 6.452, 16.086], [4.798, 6.452, 16.086], [6.399, 2.136, 17.172], [3.195, 2.136, 17.172], [3.195, 8.227, 17.141], [6.4, 8.227, 17.141], [3.194, 5.032, 17.444], [6.399, 5.032, 17.444], [4.796, 0.596, 18.943], [4.798, 6.702, 19.009], [4.796, 3.544, 19.078], [1.592, 0.596, 18.943], [1.593, 6.702, 19.01], [1.591, 3.544, 19.078], [3.194, 2.049, 20.659], [3.194, 8.177, 20.653], [3.195, 5.152, 20.624], [6.398, 2.049, 20.659], [6.398, 8.177, 20.653], [6.399, 5.152, 20.624], [4.796, 0.593, 22.281], [4.796, 6.636, 22.25], [4.795, 3.61, 22.227], [1.591, 0.593, 22.281], [1.591, 6.636, 22.25], [1.591, 3.61, 22.227], [3.193, 2.131, 23.964], [3.193, 8.142, 23.95], [3.193, 5.096, 23.933], [6.398, 2.131, 23.964], [6.398, 8.142, 23.95], [6.398, 5.096, 23.933], [1.59, 3.634, 25.639], [1.589, 0.66, 25.569], [1.59, 6.554, 25.536], [4.795, 3.634, 25.639], [4.794, 0.66, 25.569], [4.795, 6.554, 25.536]]}, "structure_relaxed_in_r2scan": {"lattice_angstrom": [[6.409, 0.0, 0.0], [0.0, 9.064, 0.0], [1.588, -0.021, 40.407]], "species": ["Ti", "Ti", "Ti", "Ti", "Ti", "Ti", "Ti", "Ti", "Ti", "Ti", "Ti", "Ti", "P", "P", "P", "P", "P", "P", "B", "B", "P", "P", "B", "B", "B", "B", "P", "P", "P", "P", "B", "B", "B", "P", "B", "P", "B", "P", "B", "P", "B", "P", "B", "P", "B", "P", "B", "P", "B", "P", "B", "P", "B", "P", "B", "P", "B", "P", "B", "P", "B", "P", "B", "P", "B", "P", "B", "P", "B", "P", "B", "P", "B", "P", "B", "P", "B", "P", "B", "P", "B", "P", "B", "P", "B", "P", "B", "P", "B", "P", "B", "P", "B", "P", "B", "P", "B", "B", "P", "P", "P", "B", "B", "P", "B", "B", "P", "P", "P", "P", "B", "B", "P", "P", "B", "B", "B", "B", "P", "P", "P", "P", "B", "B", "P", "P", "Ti", "Ti", "Ti", "Ti", "Ti", "Ti", "P", "P", "Pd", "Pd", "Pd", "Pd", "Pd", "Pd", "Ti", "Ti", "Ti", "Ti", "Ti", "Ti", "Ti", "Ti", "Ti", "Ti", "Ti", "Ti", "Pd", "Pd", "Pd", "Pd", "Pd", "Pd", "Ti", "Ti", "Ti", "Ti", "Ti", "Ti", "Ti", "Ti", "Ti", "Ti", "Ti", "Ti", "Pd", "Pd", "Pd", "Pd", "Pd", "Pd"], "cartesian_positions_angstrom": [[4.813, 8.123, -13.322], [1.608, 8.123, -13.322], [4.812, 2.181, -13.048], [1.608, 2.181, -13.048], [4.813, 5.13, -13.05], [1.608, 5.13, -13.049], [3.21, 0.385, -11.522], [6.414, 0.385, -11.522], [0.006, 6.798, -11.408], [3.21, 6.798, -11.408], [6.415, 3.641, -11.107], [3.21, 3.641, -11.107], [4.812, 1.769, -10.476], [1.608, 1.769, -10.476], [4.812, 5.314, -10.39], [1.608, 5.314, -10.39], [6.413, 7.936, -9.017], [3.208, 7.936, -9.017], [1.606, 6.75, -8.919], [4.81, 6.75, -8.919], [3.208, 3.422, -8.631], [0.004, 3.422, -8.631], [4.81, 2.353, -8.609], [1.606, 2.353, -8.609], [6.412, 9.01, -7.277], [3.207, 9.01, -7.277], [1.605, 5.71, -7.212], [4.809, 5.71, -7.212], [4.81, 1.066, -7.21], [1.605, 1.066, -7.21], [3.207, 4.607, -7.146], [6.412, 4.607, -7.146], [4.808, 6.817, -5.609], [3.206, 3.401, -5.6], [4.808, 2.248, -5.613], [3.206, 7.928, -5.626], [1.604, 6.817, -5.609], [0.001, 3.401, -5.6], [1.604, 2.248, -5.613], [0.002, 7.928, -5.626], [0.0, 0.0, -4.006], [4.807, 5.665, -4.006], [0.0, 4.532, -4.006], [4.807, 1.133, -4.006], [3.205, 0.0, -4.006], [1.602, 5.665, -4.006], [3.205, 4.532, -4.006], [1.602, 1.133, -4.006], [1.602, 2.266, -2.403], [0.0, 7.931, -2.403], [1.602, 6.798, -2.403], [0.0, 3.399, -2.403], [4.807, 2.266, -2.403], [3.205, 7.931, -2.403], [4.807, 6.798, -2.403], [3.205, 3.399, -2.403], [3.205, 4.532, -0.801], [1.602, 1.133, -0.801], [3.205, 9.064, -0.801], [1.602, 5.665, -0.801], [6.409, 4.532, -0.801], [4.807, 1.133, -0.801], [6.409, 9.064, -0.801], [4.807, 5.665, -0.801], [4.807, 6.798, 0.801], [3.205, 3.399, 0.801], [4.807, 2.266, 0.801], [3.205, 7.931, 0.801], [1.602, 6.798, 0.801], [0.0, 3.399, 0.801], [1.602, 2.266, 0.801], [0.0, 7.931, 0.801], [0.0, 0.0, 2.403], [4.807, 5.665, 2.403], [0.0, 4.532, 2.403], [4.807, 1.133, 2.403], [3.205, 0.0, 2.403], [1.602, 5.665, 2.403], [3.205, 4.532, 2.403], [1.602, 1.133, 2.403], [1.602, 2.266, 4.006], [0.0, 7.931, 4.006], [1.602, 6.798, 4.006], [0.0, 3.399, 4.006], [4.807, 2.266, 4.006], [3.205, 7.931, 4.006], [4.807, 6.798, 4.006], [3.205, 3.399, 4.006], [3.204, 4.532, 5.607], [1.601, 1.136, 5.611], [3.204, 0.004, 5.616], [1.601, 5.669, 5.61], [-0.001, 4.531, 5.607], [4.806, 1.136, 5.611], [-0.001, 0.004, 5.616], [4.806, 5.67, 5.61], [4.805, 6.816, 7.204], [1.601, 6.816, 7.204], [3.203, 3.397, 7.21], [6.408, 3.396, 7.21], [3.203, 7.944, 7.23], [4.805, 2.256, 7.221], [1.601, 2.256, 7.222], [6.408, 7.944, 7.23], [6.407, 4.57, 8.779], [3.202, 4.57, 8.779], [4.805, 5.695, 8.796], [1.6, 5.695, 8.795], [4.805, 1.115, 8.837], [1.6, 1.115, 8.837], [3.203, 9.048, 8.869], [6.407, 9.048, 8.869], [3.202, 3.419, 10.343], [6.406, 3.419, 10.343], [1.599, 2.32, 10.355], [4.804, 2.319, 10.354], [4.804, 6.797, 10.425], [1.6, 6.797, 10.425], [3.202, 7.941, 10.529], [6.406, 7.941, 10.529], [4.803, 5.537, 11.914], [1.599, 5.537, 11.914], [6.406, 4.406, 12.004], [3.201, 4.406, 12.004], [1.598, 1.668, 12.197], [4.802, 1.668, 12.197], [6.405, 9.008, 12.882], [3.2, 9.008, 12.882], [6.404, 2.726, 13.774], [3.2, 2.726, 13.774], [6.405, 5.74, 13.846], [3.2, 5.74, 13.846], [4.802, 7.748, 14.162], [1.597, 7.748, 14.162], [1.596, 0.833, 15.398], [4.801, 0.833, 15.398], [4.801, 3.71, 15.637], [1.596, 3.71, 15.637], [1.596, 6.4, 16.054], [4.8, 6.4, 16.053], [6.402, 2.106, 17.195], [3.198, 2.106, 17.195], [3.198, 8.21, 17.131], [6.402, 8.211, 17.131], [3.198, 5.008, 17.464], [6.402, 5.008, 17.464], [4.8, 0.568, 18.926], [4.8, 6.674, 18.972], [4.8, 3.508, 19.065], [1.595, 0.568, 18.926], [1.595, 6.674, 18.972], [1.595, 3.508, 19.065], [3.197, 2.019, 20.667], [3.197, 8.14, 20.633], [3.197, 5.133, 20.623], [6.401, 2.019, 20.667], [6.401, 8.14, 20.633], [6.401, 5.133, 20.623], [4.798, 0.559, 22.3], [4.798, 6.62, 22.284], [4.798, 3.597, 22.245], [1.594, 0.559, 22.3], [1.594, 6.62, 22.284], [1.594, 3.597, 22.245], [3.196, 2.097, 23.959], [3.196, 8.127, 23.996], [3.196, 5.085, 23.952], [6.401, 2.097, 23.959], [6.401, 8.127, 23.996], [6.401, 5.085, 23.952], [1.594, 3.597, 25.628], [1.593, 0.671, 25.649], [1.594, 6.511, 25.601], [4.798, 3.597, 25.628], [4.798, 0.671, 25.649], [4.798, 6.511, 25.601]]}}], "notes_on_the_results": {"notes": ["in cell 1 the two interfaces together are rich in the semiconductor's anions, as the search could choose among a face's endings and add atoms; a real contact with fewer to draw on could have another barrier", "the search could add or remove atoms at the chemical potentials given, as if from a reservoir, and the interface energy includes what that gained; had the two crystals been their only source, with pure elements left over, the same cells would give 0.84 J/m², or less if those elements reacted in turn"]}, "run_times": ["structure search with the learned potential PET-MAD, 2 runs (147 to 176 atoms): 580 to 638 s each on 16 vCPUs (Intel Xeon).", "r²SCAN relaxation in our DFT code (176 atoms): 235 s on 16 vCPUs (Intel Xeon).", "r²SCAN single point in our DFT code (176 atoms): 1,374 s on 16 vCPUs (Intel Xeon)."]}